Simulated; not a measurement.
{"property": "core-level binding energies and their shifts (XPS)", "molecule": "Si3H8", "molecule_name": "trisilane", "structure_from": "One conformer of a single free molecule, which r²SCAN+rVV10 in our DFT code relaxed from the learned potential OrbMol's. Some such vapours are largely dimers, and some of these compounds may never have been made.", "series": ["Core levels of the silanes, as free molecules, changing the number of Si"], "definition": "A binding energy is the energy that takes one electron out of that atom's core shell, with the other electrons relaxed and the nuclei held, as in the main line of an X-ray photoelectron spectrum (XPS). It counts from the vacuum level. A shift is this line less the other, so that a positive one is a higher binding energy. Its initial-state part is the change in the depth of the shell's Kohn–Sham level without a hole, and its final-state part is the rest, which is negative where the hole is better screened. Satellites, multiplets and vibrations are left out.", "method": "Plane-wave PAW DFT in VASP 6.6.1, in r²SCAN, HSE06, RPBE and PBEsol, all on that one structure, with a cutoff of 450 eV, real-space projectors, Gaussian smearing of 0.05 eV and a cube 17 Å wide, with the Coulomb kernel cut off. The PAW files are Si_GW and H. Each energy is the difference of two self-consistent total energies, with and without the hole (ΔSCF). The hole is spherical and has no spin, and the rest of the core is frozen. The runs have no spin. The electron leaves the molecule. With a hole the bands' fillings are held, with few or no empty bands, so VASP's warnings of too few bands and of their order are expected. The energy is minimised until a step gains under 3 meV, or for at most 40 steps (twice, if those still gain over 30), in PBEsol from the ground state's orbitals, and then in each other functional from the last one's. That aims at the state which grows out of the ground state, though where the hole pulls an empty level down, electrons can drift into it. Charges are Bader's, from critic2, and count the hole's own. They're only a rough guide to a shift, since a hole makes its atom's basin swell, and the border between two atoms of one element moves easily.", "scale": "The calculation gives only differences, so each functional is made to match one measured line of each element, which no shift depends on: Si 2p3/2 at 107.1 eV in SiH4 gas (our estimate from the 107.3 eV that Ozaki et al., 2016 give for Si 2p, which we take for the doublet's centre).", "known_errors": "Our lab check was on free molecules. r²SCAN missed 90 measured shifts between two gases or two atoms of one by 0.14 eV on average, or 7% of their mean size (HSE06 by 0.16 eV, RPBE by 0.21 eV and PBEsol by 0.17 eV), and by 0.8 at most, and had the right sign in 86 of the 86 of 0.2 eV or more. That met our own marks. On the molecules by which we chose the PAW files, r²SCAN's shifts differed on average from those of all-electron PySCF, whose whole core relaxes, by 0.18 eV for Si (7%; 6 molecules; 0.11 eV in the final-state part alone). A line also depends on its structure: bonds 0.02 Å shorter moved one molecule's Hf 4f by 0.22 eV.", "second_code": "PySCF repeated the shifts on the same structures, also with a spherical hole that has no spin, but always in the line's own shell, and with the whole core relaxed. Its r²SCAN has all electrons, scalar relativity (X2C), and Dyall's triple-zeta basis, with its core functions on the hole's atom. That missed 84 of our check's measured shifts by 0.14 eV on average, or 7%, where VASP's r²SCAN missed them by 0.13. Its CCSD(T) correlates the valence of a Hartree–Fock state, in which our own script holds the hole as a fixed potential. It has no relativity, and def2-TZVP, which is uncontracted on the hole's atom. That missed 59 of our check's measured shifts by 0.07 eV on average, or 3%, where VASP's r²SCAN missed them by 0.10.", "lines": [{"line": "Si 2p3/2", "atom": "Si1", "which_is": "Si bonded to 2 H and 2 Si", "atoms_like_it_with_itself": 1, "bond_lengths_ang": {"H": [1.49, 1.49], "Si": [2.34, 2.34]}, "binding_energy_eV": {"r²SCAN": 106.17, "HSE06": 106.2, "RPBE": 106.17, "PBEsol": 106.26}, "shifts": [{"from": "free SiH4's Si bonded to 4 H", "eV": {"r²SCAN": -0.93, "HSE06": -0.9, "RPBE": -0.93, "PBEsol": -0.84}, "initial-state_part_in_r²SCAN_eV": 0.04, "final-state_part_in_r²SCAN_eV": -0.97}], "that_shift_in_PySCF": {"eV": {"r²SCAN": -0.91, "CCSD(T)": -0.93}}, "in_r²SCAN": {"bader_charge_without_and_with_the_hole_e": [1.38, -0.01]}}, {"line": "Si 2p3/2", "atom": "Si2", "which_is": "Si bonded to 3 H and Si", "atoms_like_it_with_itself": 2, "bond_lengths_ang": {"H": [1.48, 1.48, 1.48], "Si": [2.34]}, "binding_energy_eV": {"r²SCAN": 106.45, "HSE06": 106.46, "RPBE": 106.43, "PBEsol": 106.48}, "shifts": [{"from": "free SiH4's Si bonded to 4 H", "eV": {"r²SCAN": -0.65, "HSE06": -0.64, "RPBE": -0.67, "PBEsol": -0.62}, "initial-state_part_in_r²SCAN_eV": 0.06, "final-state_part_in_r²SCAN_eV": -0.71}], "that_shift_in_PySCF": {"eV": {"r²SCAN": -0.65, "CCSD(T)": -0.63}}, "in_r²SCAN": {"bader_charge_without_and_with_the_hole_e": [1.88, 0.89]}}], "agreement_of_the_functionals": {"shifts_whose_sign_they_agree_on": 2, "shifts_whose_sign_they_disagree_on": 0, "their_mean_span": "0.07 eV, or 9% of the shifts' mean size"}, "structure": {"about": "In Å. The atoms with lines are numbered.", "atoms": ["Si1 0.00 0.00 0.00", "Si2 -0.62 0.85 -2.08", "H -1.12 0.18 0.97", "H 0.28 -1.46 -0.12", "Si 1.90 1.10 0.79", "H 1.63 2.55 0.93", "H 2.32 0.57 2.12", "H 3.02 0.92 -0.17", "H -1.83 0.17 -2.61", "H 0.49 0.67 -3.05", "H -0.91 2.30 -1.97"]}, "run_times": ["a molecule's ground state and core hole in PySCF, in r²SCAN, 2 runs (11 atoms): 58 to 68 s each on 16 vCPUs (AMD EPYC).", "a molecule's ground state and core hole in PySCF, in CCSD(T), 2 runs (11 atoms): 80 to 140 s each on 16 vCPUs (AMD EPYC, Intel Xeon)."]}